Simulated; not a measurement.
{"subject": "Diffusion of one Cu adatom at a B step (with a triangular microfacet), with Bi in every second site of its edge, of Cu(111)", "series": ["Cu adatoms at a B step (with a triangular microfacet) of Cu(111), with a solute in its edge, in which the solute changes"], "substrate": "The cell has Bi₂Cu₉₄ and one adatom, in 10.07 × 11.81 Å at 90°, and is 24.2 Å high. It was cut from the fcc crystal (a = 3.561 Å in r²SCAN+rVV10), with close-packed rows along x, and its lowest 48 atoms are held. The slab is the vicinal (3 3 2) face, whose straight steps have no kinks and lie only five or six rows apart. The added element's arrangement is a chosen model, and wasn't compared with others, such as mixed, clustered or misfitted ones. The clean slab was relaxed in each semilocal method, also from one random shake, which found nothing lower by over 0.02 eV. No other reconstruction was tried, whatever the real face does.", "method": {"r²SCAN+rVV10": "Plane-wave PAW in the DFT code, with a cutoff of 450 eV (the middle of a smooth one), 3 × 3 k-points centred on Γ, Gaussian smearing of 0.15 eV extrapolated to zero, and a dipole correction. Sites and saddles were run without spin, unless a test of each found a lower magnetic state. Each site and saddle is converged to 0.03 eV/Å on DFT's own forces, and each saddle's DFT curvature along its path is negative or nearly zero, unless a doubt says otherwise. Forces had an SCF tolerance of 1e-6 eV an atom, which is looser than the default. Each energy had the default, and the program's search for lower electronic states.", "PBEsol": "Converged in the same way at its own lattice constant (+0.1%), with a cutoff of 420 eV. Its points began at r²SCAN+rVV10's, and it had no search of its own for other sites or paths.", "RPBE": "Converged in the same way at its own lattice constant (+3.2%), with a cutoff of 420 eV. Its points began at r²SCAN+rVV10's, and it had no search of its own for other sites or paths.", "search": "The learned potential PET-MAD-S v1.6.0, corrected to this case's 37 r²SCAN+rVV10 points, proposed the structures. From 26 unlike places it found 7 sites and traced 7 paths between sites, and 3 exchanges with one surface atom, of which DFT followed the lowest if it came within about 0.6 eV of the hops. Every energy here is DFT's, but which sites a saddle joins, and the stability of each point in other directions, rest on that corrected potential.", "left_out": "The energies have no zero-point or thermal part, and no spin–orbit coupling. The cell is neutral, and the surface has no defects but those named."}, "known_errors": ["Against 5 measured barriers along steps, r²SCAN+rVV10's median error is 35% (0.27 eV), and against 10 measured Ehrlich–Schwoebel barriers it is 0.15 eV (120% of their mean size), with 0.68 eV the worst. PBEsol's are 39% and 136%, and RPBE's 30% and 98%. Always guessing the median measured value would err by 18% and 0.05 eV (44%), so both miss our marks. It was noticed afterwards that one measured descent probably counts from a trap at the step's brink. Counted so, r²SCAN+rVV10's median error falls to 0.10 eV (85%), which still misses. Real steps have kinks, at which descent can be easier. On flat faces, mostly of metals, r²SCAN+rVV10's barriers have a median error of 26% against 87 measurements, which misses our mark of 20%.", "Against 26 measured adsorption energies of metal atoms, nearly all on metals, r²SCAN+rVV10's median error is 26% (0.53 eV; always guessing the measured median gives 15%), and it binds too strongly in 21. That misses our mark of 10%.", "A harder search from other starts, begun on another potential, was made for 7 random cases of this sort (1 slower one had not ended, and may do worse). It changed none of 27 barriers by over 0.03 eV, and 1 more had a value in only one of the searches. Rearranged structures are only met by chance, and it met one over 0.1 eV below the usual search's lowest in none of those cases.", "In 4 random cases at steps, one more layer with a finer k-mesh and more vacuum changed barriers by a mean of 0.02 eV (4% of their mean size) and at most 0.05 eV, and adsorption energies by a mean of 0.01 eV (1% or less of their mean size) and at most 0.01 eV. It changed one case's Ehrlich–Schwoebel barriers by more, from +0.09 to -0.06 eV by a hop, and from -0.07 to -0.16 by exchange. Wider terraces weren't tried. "], "meanings": "An adsorption energy is from the clean slab and the free atom, and is negative where the atom binds. The terrace's hop runs along the step, between the first and second rows behind the edge's own. A barrier for descending counts from the lowest site at the brink, or from the terrace's if the brink has none. An Ehrlich–Schwoebel barrier is the descent's saddle less that of the terrace's hop. In an exchange the adatom takes the place of an atom of the edge, and pushes it out to the step's foot. Exchange on the terrace and along the foot isn't covered, though on some (100) faces it is the terrace's easier move.", "doubts": ["Some of these results are doubtful; see the notes after them."], "energies_eV": {"barrier for hopping on the terrace": {"r²SCAN+rVV10": 0.072, "PBEsol": 0.066, "RPBE": 0.066}, "barrier for hopping along the step's foot": {"r²SCAN+rVV10": 0.303, "PBEsol": 0.227, "RPBE": 0.271}, "barrier for descending by a hop": {"r²SCAN+rVV10": 0.988, "PBEsol": 0.914, "RPBE": 0.771}, "Ehrlich–Schwoebel barrier, by a hop": {"r²SCAN+rVV10": 0.916, "PBEsol": 0.849, "RPBE": 0.705}, "barrier for descending by exchange": {"r²SCAN+rVV10": 0.272, "PBEsol": 0.213, "RPBE": 0.224}, "Ehrlich–Schwoebel barrier, by exchange": {"r²SCAN+rVV10": 0.199, "PBEsol": 0.147, "RPBE": 0.158}, "energy at the step's foot, from the terrace": {"r²SCAN+rVV10": -0.532, "PBEsol": -0.494, "RPBE": -0.395}, "adsorption energy at the step's foot": {"r²SCAN+rVV10": -3.666, "PBEsol": -3.56, "RPBE": -2.677}, "adsorption energy in the rearranged structure": {"r²SCAN+rVV10": -4.018}}, "agreement_between_methods": ["The barrier for hopping along the step's foot spans 0.076 eV among these 3 methods, or 28% of their mean size.", "The adsorption energy at the step's foot spans 0.989 eV among these 3 methods, or 30% of their mean size.", "Of descent by a hop and descent by exchange, descent by exchange is lower in r²SCAN+rVV10, PBEsol and RPBE.", "They agree on the sign of each energy that more than one of them gives."], "sites_and_saddles_in_r²SCAN+rVV10": {"terrace site": {"nearest_neighbours_A": "1 Cu at 2.33, 1 Cu at 2.34, 1 Cu at 2.38", "distance_beyond_the_edge's_row_A": -3.71, "height_over_the_edge's_row_A": 1.91, "most_displaced_atom_of_the_slab": "Cu, by 0.04 Å", "adatom's_Bader_charge_e": 0.04, "adatom's_Hirshfeld_moment_muB": 0.0, "change_in_the_work_function_eV": -0.23, "atoms_around_the_adatom_A": "Cu 0.00 0.00 0.00; Cu -1.28 -0.27 -1.93; Cu 1.31 -0.28 -1.92; Cu 0.02 1.85 -1.50; Cu 0.01 -2.38 -2.24; Cu -2.50 1.84 -1.51; Cu 2.53 1.84 -1.51; Cu 0.02 0.84 -3.80; Cu -2.51 -2.39 -2.28; Cu 2.54 -2.39 -2.28"}, "saddle on the terrace": {"energy_over_the_terrace_site_eV": 0.072, "nearest_neighbours_A": "1 Cu at 2.28, 1 Cu at 2.31, 1 Cu at 2.63", "distance_beyond_the_edge's_row_A": -3.21, "height_over_the_edge's_row_A": 1.88, "most_displaced_atom_of_the_slab": "Cu, by 0.14 Å", "adatom's_Bader_charge_e": 0.03, "adatom's_Hirshfeld_moment_muB": 0.0, "change_in_the_work_function_eV": -0.22, "adatom's_rough_share_of_the_motion_along_the_path": 0.97, "atoms_around_the_adatom_A": "Cu 0.00 0.00 0.00; Cu 0.56 -0.81 -2.06; Cu -0.78 1.43 -1.63; Cu 1.73 1.30 -1.49; Cu -1.94 -0.74 -1.88; Cu 3.06 -0.76 -1.96; Cu -0.72 -2.90 -2.34; Cu -3.27 1.37 -1.58; Bi 0.50 3.80 -0.70; Cu -0.72 0.35 -3.86; Cu 1.81 -2.90 -2.35"}, "saddle of the descent by a hop": {"energy_over_the_terrace_site_eV": 0.988, "nearest_neighbours_A": "1 Cu at 2.25, 2 Bi at 2.83", "distance_beyond_the_edge's_row_A": 0.92, "height_over_the_edge's_row_A": 1.88, "most_displaced_atom_of_the_slab": "Cu, by 0.15 Å", "adatom's_Bader_charge_e": 0.08, "adatom's_Hirshfeld_moment_muB": 0.0, "change_in_the_work_function_eV": -0.28, "adatom's_rough_share_of_the_motion_along_the_path": 0.98, "atoms_around_the_adatom_A": "Cu 0.00 0.00 0.00; Cu 0.00 -0.63 -2.16; Bi -2.48 -0.30 -1.32; Bi 2.49 -0.30 -1.32; Cu -1.27 -2.72 -2.31; Cu 1.28 -2.72 -2.31; Cu -1.28 0.63 -3.79; Cu 1.28 0.63 -3.79"}, "saddle of the descent by exchange": {"energy_over_the_terrace_site_eV": 0.272, "nearest_neighbours_A": "1 Cu at 2.35, 2 Cu at 2.37, 1 Bi at 2.93, 1 Bi at 2.94", "distance_beyond_the_edge's_row_A": -0.96, "height_over_the_edge's_row_A": 1.65, "most_displaced_atom_of_the_slab": "Cu, by 0.63 Å", "adatom's_Bader_charge_e": 0.02, "adatom's_Hirshfeld_moment_muB": 0.0, "change_in_the_work_function_eV": -0.14, "adatom's_rough_share_of_the_motion_along_the_path": 0.22, "atoms_around_the_adatom_A": "Cu 0.00 0.00 0.00; Cu 0.00 1.86 -1.44; Cu -1.27 -0.94 -1.76; Cu 1.28 -0.94 -1.76; Bi -2.49 1.36 -0.77; Bi 2.49 1.36 -0.77; Cu 0.00 0.28 -3.59; Cu 0.00 -3.03 -2.13"}, "site at the step's foot": {"energy_over_the_terrace_site_eV": -0.532, "nearest_neighbours_A": "1 Cu at 2.38, 1 Cu at 2.39, 1 Cu at 2.43, 1 Bi at 2.58, 2 Cu at 2.67", "distance_beyond_the_edge's_row_A": 1.5, "height_over_the_edge's_row_A": -0.11, "most_displaced_atom_of_the_slab": "Bi, by 1.29 Å, with its neighbours 1 Cu at 2.58, 2 Cu at 2.67, 2 Cu at 2.79 Å", "adatom's_Bader_charge_e": 0.01, "adatom's_Hirshfeld_moment_muB": 0.0, "change_in_the_work_function_eV": 0.0, "atoms_around_the_adatom_A": "Cu 0.00 0.00 0.00; Cu 1.26 -0.29 -2.00; Cu -1.26 -0.29 -2.00; Cu 0.00 1.85 -1.58; Bi 0.00 -2.19 1.36; Cu 2.25 -1.43 -0.10; Cu -2.25 -1.43 -0.10; Cu 0.00 -2.46 -2.27; Cu 2.51 1.80 -1.54; Cu -2.51 1.81 -1.54; Cu 1.26 -3.69 -0.45; Cu -1.27 -3.69 -0.45; Cu 0.00 0.74 -3.87"}, "saddle along the step's foot": {"energy_over_the_terrace_site_eV": -0.229, "nearest_neighbours_A": "1 Cu at 2.28, 1 Cu at 2.33, 2 Cu at 2.55", "distance_beyond_the_edge's_row_A": 2.13, "height_over_the_edge's_row_A": -0.06, "most_displaced_atom_of_the_slab": "Cu, by 0.21 Å", "adatom's_Bader_charge_e": 0.06, "adatom's_Hirshfeld_moment_muB": 0.0, "change_in_the_work_function_eV": -0.07, "adatom's_rough_share_of_the_motion_along_the_path": 0.92, "atoms_around_the_adatom_A": "Cu 0.00 0.00 0.00; Cu 0.00 1.32 -1.86; Cu 0.00 -2.31 -0.25; Cu 1.25 -0.91 -2.03; Cu -1.25 -0.91 -2.03; Bi -2.51 -1.88 0.34; Bi 2.51 -1.88 0.34; Cu 2.50 1.21 -1.69; Cu -2.50 1.21 -1.69; Cu 1.27 3.34 -1.35; Cu -1.27 3.34 -1.35; Cu 0.00 0.10 -4.00; Cu 0.00 -3.13 -2.51"}, "rearranged structure": {"energy_over_the_terrace_site_eV": -0.885, "nearest_neighbours_A": "1 Cu at 2.42, 1 Cu at 2.44, 1 Cu at 2.46, 2 Cu at 2.49, 1 Cu at 2.50, 1 Cu at 2.53, 1 Bi at 2.71", "distance_beyond_the_edge's_row_A": 0.02, "height_over_the_edge's_row_A": 0.04, "most_displaced_atom_of_the_slab": "Bi, by 2.42 Å, with its neighbours 1 Cu at 2.68, 1 Cu at 2.71, 1 Cu at 2.72, 1 Cu at 2.73, 1 Cu at 2.82 Å", "adatom's_Bader_charge_e": -0.05, "adatom's_Hirshfeld_moment_muB": 0.0, "change_in_the_work_function_eV": 0.04, "atoms_around_the_adatom_A": "Cu 0.00 0.00 0.00; Cu -2.42 -0.01 -0.02; Cu 0.00 -1.01 -2.22; Cu 2.46 0.01 0.02; Cu -1.24 -2.13 -0.35; Cu -1.25 1.20 -1.79; Cu 1.26 -2.13 -0.35; Cu 1.26 1.17 -1.85; Bi 1.19 2.32 0.72; Cu -2.51 -0.99 -2.22; Cu 2.52 -1.00 -2.22; Cu -0.03 3.34 -1.44"}}, "clean_surface": {"work_function_eV": {"r²SCAN+rVV10": 4.56, "PBEsol": 4.53, "RPBE": 4.27}}, "free_atom": {"moment_muB": {"r²SCAN+rVV10": 1.0, "PBEsol": 1.0, "RPBE": 1.0}}, "notes_on_the_results": {"doubts": ["The search met a structure in which the atom has gone beneath the surface, or displaced or reacted with its atoms, and which is 0.35 eV lower in r²SCAN+rVV10. So any barriers are those of a metastable adatom, and the barrier to that structure, which wasn't calculated, may be lower.", "In r²SCAN+rVV10 a path between sites leads down into a rearranged structure, on the corrected potential. It wasn't counted as a hop, so the atom may well sink or react before it hops, and no rates are given.", "At the site at the step's foot one of the slab's atoms has moved by 1.3 Å, so the adatom is partly embedded or the surface has buckled under it."]}, "run_times": ["r²SCAN+rVV10 relaxation of a bulk metal in the DFT code (1 atoms): 8 s on 8 vCPUs (AMD EPYC).", "r²SCAN+rVV10 relaxation of a clean slab (96 atoms): 830 s on 16 vCPUs (AMD EPYC).", "search for sites and paths on the learned potential PET-MAD-S v1.6.0 (97 atoms): 1,191 s on 8 vCPUs (AMD EPYC).", "r²SCAN+rVV10 single points that steer the search in the DFT code, 5 runs (97 atoms): 240 to 324 s each on 16 vCPUs (AMD EPYC).", "search for sites and paths on the learned potential PET-MAD-S v1.6.0, corrected to the DFT points so far, 7 runs (97 atoms): 382 to 1,540 s each on 8 vCPUs (AMD EPYC, Intel Xeon).", "r²SCAN+rVV10 points that settle a minimum, and its search for lower states, in the DFT code, 3 runs (97 atoms): 647 to 798 s each on 16 vCPUs (AMD EPYC).", "r²SCAN+rVV10 points that settle a saddle, and its search for lower states, in the DFT code, 5 runs (97 atoms): 610 to 1,141 s each on 16 vCPUs (AMD EPYC, Intel Xeon).", "r²SCAN+rVV10 single point of a clean slab, with the search for lower states, in the DFT code (96 atoms): 941 s on 16 vCPUs (AMD EPYC).", "r²SCAN+rVV10 states of a free atom in the DFT code (1 atoms): 31 s on 8 vCPUs (AMD EPYC).", "r²SCAN+rVV10 single points for the adatom's vibrations in the DFT code, 5 runs (97 atoms): 245 to 837 s each on 16 vCPUs (AMD EPYC, Intel Xeon).", "PBEsol relaxation of a bulk metal in the DFT code (1 atoms): 7 s on 8 vCPUs (AMD EPYC).", "PBEsol relaxation of a clean slab, 2 runs (96 atoms): 39 to 1,110 s each on 16 vCPUs (AMD EPYC, Intel Xeon).", "PBEsol single point of a clean slab, with the search for lower states, in the DFT code (96 atoms): 565 s on 16 vCPUs (AMD EPYC).", "PBEsol states of a free atom in the DFT code (1 atoms): 11 s on 8 vCPUs (AMD EPYC).", "PBEsol points that settle a minimum, and its search for lower states, in the DFT code, 2 runs (97 atoms): 323 to 513 s each on 16 vCPUs (AMD EPYC).", "PBEsol points that settle a saddle, and its search for lower states, in the DFT code, 5 runs (97 atoms): 345 to 706 s each on 16 vCPUs (AMD EPYC, Intel Xeon).", "RPBE relaxation of a bulk metal in the DFT code (1 atoms): 6 s on 8 vCPUs (AMD EPYC).", "RPBE relaxation of a clean slab, 2 runs (96 atoms): 146 to 464 s each on 16 vCPUs (AMD EPYC, Intel Xeon).", "RPBE single point of a clean slab, with the search for lower states, in the DFT code (96 atoms): 836 s on 16 vCPUs (Intel Xeon).", "RPBE states of a free atom in the DFT code (1 atoms): 11 s on 8 vCPUs (AMD EPYC).", "RPBE points that settle a minimum, and its search for lower states, in the DFT code, 2 runs (97 atoms): 692 to 764 s each on 16 vCPUs (Intel Xeon).", "RPBE points that settle a saddle, and its search for lower states, in the DFT code, 5 runs (97 atoms): 553 to 855 s each on 16 vCPUs (AMD EPYC, Intel Xeon).", "r²SCAN+rVV10 single points that steer the search in the DFT code, 2 runs (97 atoms): 13 to 15 s each on one H100.", "r²SCAN+rVV10 points that settle a saddle, and its search for lower states, in the DFT code (97 atoms): 51 s on one H100.", "r²SCAN+rVV10 single points for the adatom's vibrations in the DFT code (97 atoms): 26 s on one H100.", "PBEsol points that settle a saddle, and its search for lower states, in the DFT code (97 atoms): 35 s on one H100.", "RPBE points that settle a saddle, and its search for lower states, in the DFT code (97 atoms): 42 s on one H100."]}